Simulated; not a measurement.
{"formula": "SrCl2", "space_group": "Fm-3m", "property": "the optical frequencies, with the atoms that move in each", "method": {"name": "lattice dynamics at Γ, starting from the crystal as relaxed in r²SCAN+rVV10", "program": "our DFT code", "run_in": "r²SCAN+rVV10", "as_run": ["Our DFT code calculated the vibrations at Γ from displacements in r²SCAN+rVV10, for the relaxed crystal."], "in_general": "The harmonic frequencies at the zone centre of the primitive cell are calculated in the ground state's own method and magnetic order, for a metal or an insulator. They leave out the longitudinal shift, anharmonicity and the rest of the zone, so they can't show that a crystal is stable. Against 15 or more crystals' measurements, r²SCAN's and HSE06's highest frequency was typically 2 or 3% off, more if soft. Our DFT code gives the force constants, or VASP the forces on displaced atoms, from which our own scripts take them. The scripts impose the crystal's symmetry and the acoustic sum rule, and find the modes."}, "notes": ["Our DFT code calculated the vibrations at Γ from displacements in r²SCAN+rVV10, for the relaxed crystal."], "structure": {"cell": {"a": 6.95}, "sites": [["Sr", "4a", 0, 0, 0], ["Cl", "8c", 0.25, 0.25, 0.25]], "relaxed_in": "r²SCAN+rVV10", "starting_structure": "a measured one from the Crystallography Open Database"}, "values": {"lowest_optical_vibration_at_Γ_in_cm⁻¹": 147, "highest_vibration_at_Γ_without_the_longitudinal_shift_in_cm⁻¹": 189}, "notes_on_the_results": {"notes": ["Optical vibrations at Γ in cm⁻¹, each with the element that has the largest share of its kinetic energy: 147 (×3, 55% Cl), 189 (×3, 100% Cl). In a polar crystal these are the transverse frequencies.", "Each element's frequency in cm⁻¹, if one of its atoms moved in every primitive cell, all in step, with the other atoms held, as a root mean square over sites and directions: Sr 99 and Cl 155. The root mean square of all the frequencies at Γ, with the three acoustic ones as zero, is 139 cm⁻¹."]}, "run_times": {"this_calculation": ["Our DFT code, r²SCAN+rVV10 finite-difference Γ-point phonons with their ground state (3 atoms, 5×5×5 k-mesh): 27 s on 4 vCPUs (Intel Xeon)."]}}